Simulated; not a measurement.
{"material": "amorphous Mg₀.₆Hf₀.₄O₁.₄ on SiGe", "family": "amorphous insulators on silicon, germanium and other cubic channels", "design": {"channel": "SiGe", "host": "Mg", "guest": "Hf", "share": 0.4, "nitrogen": 0}, "what": "one periodic stack of amorphous Mg₀.₆Hf₀.₄O₁.₄ and SiGe(001), with two interfaces", "formula": "Hf22Mg33Ge44O93Si44", "method": "A stack is periodic, with two abrupt interfaces on SiGe(001), and has no native oxide, interlayer, hydrogen or fixed charge. The insulator has just enough extra anions to take the electrons of the faces' cut bonds. The channel is an unstrained, ordered cell of eight atoms, and not a random alloy. The insulator was melted and quenched between the faces by the learned potential PET-MAD, with every mass set to 25 u, under restraints that keep the channel whole, its back bonds free of anions, the anions apart and the film unpolarised. Then r²SCAN relaxed it for up to about eight steps at one k-point, with the channel's inner planes held, and lined up the two sides by the potentials at their atoms. The insulator's edges are medians over 6 cells of the glass alone, which PET-MAD quenched and r²SCAN relaxed. They are from PBE0 with 1/ε∞ of exact exchange, in one snapshot of PET-MAD's zero-point and 300 K vibrations. The channel's edges are HSE06's at r²SCAN's lattice, with the valence edge raised as spin–orbit coupling raises r²SCAN's. The code is our DFT code, but for the channel's lattice and spin–orbit shift and the glass's ε∞, which are VASP's.", "check_against_measurements": {"summary": "This method failed its check, against internal photoemission from one group on 12 channels and photoemission from seven groups on silicon. Between channels, a change in the insulator's conduction edge over the channel's valence edge was 0.68 eV off (root mean square), where 0.5 was allowed and predicting no change gives 0.70. A change of insulator was 0.69 eV off for electrons, against 0.64, and 0.87 for holes, against 0.92. Without silica, both were about twice as far off as predicting no change. Against internal photoemission, the conduction edges of insulators other than silica lay 0.5 eV too low on silicon, on average, and 0.5 eV too high on germanium. Barriers for holes were 0.7 eV too high on average, and Al₂O₃'s and HfO₂'s on silicon 0.9 to 2.3 eV too high. Nine of the alloy channels weren't compared, SiGe among them. The channel's gap, which the barrier for electrons subtracts, is unchecked, as are the density, the permittivity and the bonds.", "properties": {}}, "caveats": ["The potential feels no long-range field, and it sets where the ions near the interface end up, and so the interface's dipole. Melting eight pairs again in r²SCAN moved their mean barriers by up to 0.7 eV, and the standard errors leave that out.", "A stack has a gap if r²SCAN gives it over 0.3 eV at its one k-point. The others are averaged in, and the mean is unsound if they are the majority.", "By our own rule, a cell is partly crystallised if its cations' strongest Bragg peak is over half a perfect crystal's. Glassy ones have 0.15 to 0.4 of it, and some lie between.", "The hybrid's gaps of these glasses can miss those of real films by about 2 eV either way. Silica's is 9.9 eV against a measured 8.9 (Afanas'ev and Stesmans, 2000)."], "this_stack": {"electron_barrier_ev": 1.666, "hole_barrier_ev": 3.669, "r2scan_gap_at_one_k_point_ev": 0.949}, "mean_of_all_stacks": {"electron_barrier_ev": 1.997, "hole_barrier_ev": 3.338, "percent_with_a_gap": 100.0}, "partly_crystallised": false, "strongest_bragg_peak_of_the_cations": 0.2, "mean_atom_of_the_channel_faces": {"bonds_to_insulator_anions": 2.125, "bonds_to_insulator_cations": 0.125, "bonds_along_the_face": 0.0, "share_with_under_four_bonds": 0.0}, "largest_force_left_ev_angstrom": 0.108, "quench_ps": 13.8, "structure_from_learned_potential": {"lattice_angstrom": [[11.106, 0.0, 0.0], [0.0, 11.106, 0.0], [0.0, 0.0, 30.6]], "sites_fractional": [["Si", 0.0251, 0.0229, 0.4635], ["Ge", 0.2363, 0.2391, 0.4561], ["Si", 0.9616, 0.4837, 0.4715], ["Ge", 0.2926, 0.7669, 0.4561], ["Si", 0.4889, 0.9917, 0.4533], ["Ge", 0.7568, 0.2569, 0.4532], ["Si", 0.5297, 0.5195, 0.4472], ["Ge", 0.7361, 0.7382, 0.4427], ["Si", 0.1122, 0.3837, 0.413], ["Ge", 0.3761, 0.1246, 0.4091], ["Si", 0.1269, 0.8775, 0.4164], ["Ge", 0.3866, 0.6268, 0.4049], ["Si", 0.6289, 0.3755, 0.4052], ["Ge", 0.8855, 0.1155, 0.4117], ["Si", 0.6149, 0.8817, 0.4049], ["Ge", 0.8955, 0.6161, 0.41], ["Si", 0.0055, 0.2509, 0.3651], ["Ge", 0.2443, 0.9996, 0.3648], ["Si", 0.0105, 0.7532, 0.3661], ["Ge", 0.2441, 0.4976, 0.365], ["Si", 0.5018, 0.249, 0.3635], ["Ge", 0.7501, 0.0032, 0.3636], ["Si", 0.5043, 0.7524, 0.3601], ["Ge", 0.7551, 0.504, 0.3624], ["Si", 0.1223, 0.125, 0.3176], ["Ge", 0.3778, 0.375, 0.3176], ["Si", 0.1223, 0.625, 0.3176], ["Ge", 0.3778, 0.875, 0.3176], ["Si", 0.6223, 0.125, 0.3176], ["Ge", 0.8778, 0.375, 0.3176], ["Si", 0.6223, 0.625, 0.3176], ["Ge", 0.8778, 0.875, 0.3176], ["Si", 0.0027, 0.0, 0.2722], ["Ge", 0.2472, 0.25, 0.2722], ["Si", 0.0027, 0.5, 0.2722], ["Ge", 0.2472, 0.75, 0.2722], ["Si", 0.5027, 0.0, 0.2722], ["Ge", 0.7472, 0.25, 0.2722], ["Si", 0.5027, 0.5, 0.2722], ["Ge", 0.7472, 0.75, 0.2722], ["Si", 0.1223, 0.375, 0.2268], ["Ge", 0.3778, 0.125, 0.2268], ["Si", 0.1223, 0.875, 0.2268], ["Ge", 0.3778, 0.625, 0.2268], ["Si", 0.6223, 0.375, 0.2268], ["Ge", 0.8778, 0.125, 0.2268], ["Si", 0.6223, 0.875, 0.2268], ["Ge", 0.8778, 0.625, 0.2268], ["Si", 0.0027, 0.25, 0.1815], ["Ge", 0.2472, 0.0, 0.1815], ["Si", 0.0027, 0.75, 0.1815], ["Ge", 0.2472, 0.5, 0.1815], ["Si", 0.5027, 0.25, 0.1815], ["Ge", 0.7472, 0.0, 0.1815], ["Si", 0.5027, 0.75, 0.1815], ["Ge", 0.7472, 0.5, 0.1815], ["Si", 0.1223, 0.125, 0.1361], ["Ge", 0.3778, 0.375, 0.1361], ["Si", 0.1223, 0.625, 0.1361], ["Ge", 0.3778, 0.875, 0.1361], ["Si", 0.6223, 0.125, 0.1361], ["Ge", 0.8778, 0.375, 0.1361], ["Si", 0.6223, 0.625, 0.1361], ["Ge", 0.8778, 0.875, 0.1361], ["Si", 0.0021, 0.9999, 0.0898], ["Ge", 0.2455, 0.2509, 0.0899], ["Si", 0.007, 0.496, 0.0924], ["Ge", 0.2457, 0.7493, 0.0886], ["Si", 0.5043, 0.0003, 0.0922], ["Ge", 0.7396, 0.2566, 0.0904], ["Si", 0.4973, 0.5086, 0.0875], ["Ge", 0.7453, 0.7517, 0.089], ["Si", 0.1282, 0.3831, 0.0437], ["Ge", 0.3789, 0.1219, 0.0485], ["Si", 0.1114, 0.869, 0.0427], ["Ge", 0.3884, 0.6478, 0.039], ["Si", 0.6085, 0.3757, 0.0419], ["Ge", 0.8791, 0.1344, 0.0482], ["Si", 0.6244, 0.8892, 0.0438], ["Ge", 0.8756, 0.6112, 0.0493], ["Si", 0.9885, 0.2698, 0.0039], ["Ge", 0.2721, 0.9767, 0.003], ["Si", 0.9982, 0.7202, 0.002], ["Ge", 0.2313, 0.5339, 0.9967], ["Si", 0.4924, 0.2366, 0.9987], ["Ge", 0.7233, 0.0507, 0.9998], ["Si", 0.5178, 0.7863, 0.9898], ["Ge", 0.7729, 0.4683, 0.9999], ["Mg", 0.3761, 0.7479, 0.7794], ["Mg", 0.3908, 0.3851, 0.9123], ["O", 0.539, 0.224, 0.5796], ["Mg", 0.8141, 0.1796, 0.8198], ["O", 0.5646, 0.5695, 0.6838], ["O", 0.2178, 0.2832, 0.5979], ["O", 0.2513, 0.0297, 0.9477], ["O", 0.2512, 0.4212, 0.6844], ["Mg", 0.6351, 0.0925, 0.5439], ["O", 0.4899, 0.0711, 0.8959], ["Mg", 0.7261, 0.4331, 0.891], ["Hf", 0.1213, 0.3195, 0.826], ["Mg", 0.3751, 0.5584, 0.5327], ["O", 0.61, 0.666, 0.9854], ["O", 0.7866, 0.0149, 0.5687], ["O", 0.0343, 0.0702, 0.6207], ["O", 0.7066, 0.4631, 0.8228], ["O", 0.4653, 0.356, 0.6538], ["O", 0.789, 0.8157, 0.888], ["O", 0.5199, 0.8662, 0.8511], ["Hf", 0.4015, 0.5075, 0.7082], ["Mg", 0.1202, 0.3191, 0.542], ["Mg", 0.7522, 0.1428, 0.7061], ["Mg", 0.3522, 0.1945, 0.5665], ["O", 0.8879, 0.6211, 0.8138], ["O", 0.3968, 0.2806, 0.9632], ["O", 0.9746, 0.9818, 0.8917], ["O", 0.2787, 0.2753, 0.8699], ["Mg", 0.867, 0.4514, 0.7934], ["Hf", 0.0925, 0.0129, 0.838], ["O", 0.7741, 0.5227, 0.9443], ["Mg", 0.1592, 0.7534, 0.7203], ["Hf", 0.9158, 0.6831, 0.6274], ["O", 0.878, 0.5614, 0.509], ["O", 0.073, 0.6175, 0.7532], ["O", 0.4645, 0.4579, 0.4885], ["Mg", 0.5947, 0.4057, 0.6085], ["Mg", 0.3819, 0.1421, 0.8462], ["Mg", 0.8982, 0.666, 0.7327], ["Mg", 0.8434, 0.9292, 0.8436], ["O", 0.0754, 0.6174, 0.6635], ["O", 0.8786, 0.36, 0.4712], ["O", 0.7809, 0.0382, 0.9445], ["O", 0.7181, 0.6337, 0.7498], ["O", 0.0415, 0.2004, 0.9596], ["O", 0.9522, 0.28, 0.5667], ["O", 0.6474, 0.6254, 0.8809], ["Mg", 0.8266, 0.3731, 0.5353], ["Mg", 0.1341, 0.1985, 0.6462], ["Mg", 0.6079, 0.7344, 0.7104], ["Mg", 0.915, 0.3699, 0.6234], ["Mg", 0.483, 0.6933, 0.8682], ["Mg", 0.9641, 0.8102, 0.9077], ["O", 0.433, 0.0702, 0.7886], ["O", 0.0612, 0.1827, 0.8727], ["O", 0.0247, 0.8491, 0.8203], ["O", 0.2579, 0.8829, 0.7535], ["Hf", 0.2848, 0.0508, 0.7452], ["O", 0.9007, 0.7577, 0.9638], ["O", 0.2502, 0.6913, 0.8244], ["Hf", 0.3783, 0.9307, 0.9092], ["Mg", 0.8615, 0.8728, 0.5376], ["O", 0.1184, 0.1325, 0.4729], ["O", 0.8928, 0.4695, 0.7294], ["O", 0.5481, 0.0683, 0.4908], ["O", 0.3026, 0.7037, 0.5087], ["O", 0.9425, 0.2988, 0.8051], ["O", 0.7979, 0.2546, 0.8851], ["O", 0.3455, 0.7495, 0.9046], ["O", 0.5356, 0.6699, 0.556], ["O", 0.0234, 0.3243, 0.6721], ["O", 0.973, 0.9869, 0.5113], ["Hf", 0.7057, 0.6341, 0.5361], ["O", 0.1716, 0.127, 0.791], ["Hf", 0.3041, 0.435, 0.6179], ["O", 0.6563, 0.0751, 0.655], ["O", 0.3937, 0.5214, 0.8677], ["O", 0.5262, 0.8383, 0.7544], ["O", 0.1539, 0.0966, 0.701], ["O", 0.7777, 0.7498, 0.582], ["Hf", 0.5877, 0.953, 0.7974], ["O", 0.3504, 0.6013, 0.6447], ["O", 0.7534, 0.8523, 0.7944], ["O", 0.3721, 0.0886, 0.6217], ["Hf", 0.7098, 0.6713, 0.8137], ["O", 0.9122, 0.0737, 0.7141], ["O", 0.7066, 0.0509, 0.85], ["O", 0.2634, 0.9985, 0.8636], ["O", 0.9805, 0.8285, 0.7223], ["O", 0.0767, 0.4619, 0.5047], ["O", 0.0512, 0.7394, 0.5823], ["Mg", 0.2, 0.1849, 0.9206], ["O", 0.2602, 0.4939, 0.9407], ["Hf", 0.5223, 0.4474, 0.8281], ["O", 0.1313, 0.3509, 0.7598], ["O", 0.3924, 0.8799, 0.9793], ["Mg", 0.4919, 0.6835, 0.6208], ["Hf", 0.7032, 0.9191, 0.6183], ["Mg", 0.9434, 0.102, 0.5678], ["Hf", 0.5348, 0.2259, 0.758], ["Mg", 0.44, 0.8177, 0.5382], ["O", 0.8064, 0.6356, 0.6746], ["O", 0.0756, 0.6919, 0.8868], ["O", 0.5583, 0.94, 0.5756], ["O", 0.2096, 0.5466, 0.5782], ["O", 0.93, 0.0529, 0.8063], ["O", 0.6798, 0.4607, 0.5543], ["O", 0.5303, 0.2555, 0.8226], ["O", 0.4643, 0.4059, 0.7614], ["Mg", 0.6474, 0.9518, 0.8989], ["Mg", 0.8951, 0.9388, 0.7597], ["O", 0.3498, 0.798, 0.5952], ["O", 0.4282, 0.1492, 0.7098], ["O", 0.5626, 0.371, 0.8914], ["O", 0.526, 0.6307, 0.8078], ["O", 0.6701, 0.3028, 0.7217], ["Mg", 0.4341, 0.926, 0.6221], ["Hf", 0.0698, 0.672, 0.8178], ["O", 0.1199, 0.4885, 0.8446], ["O", 0.8729, 0.8773, 0.6431], ["O", 0.7032, 0.2487, 0.5091], ["O", 0.7447, 0.3899, 0.6432], ["O", 0.437, 0.4374, 0.5746], ["O", 0.6715, 0.0981, 0.7628], ["Hf", 0.018, 0.9612, 0.6719], ["Hf", 0.0828, 0.4632, 0.7104], ["Mg", 0.5531, 0.3485, 0.5277], ["O", 0.3227, 0.6453, 0.7314], ["O", 0.1629, 0.8457, 0.6618], ["Hf", 0.721, 0.6982, 0.9342], ["O", 0.572, 0.8199, 0.6522], ["Hf", 0.913, 0.1432, 0.9149], ["O", 0.9222, 0.5288, 0.5954], ["Hf", 0.2028, 0.7127, 0.6187], ["Mg", 0.0436, 0.5799, 0.551], ["Mg", 0.0353, 0.1937, 0.7416], ["O", 0.7605, 0.7869, 0.4975], ["Hf", 0.7261, 0.4769, 0.699], ["O", 0.1092, 0.6391, 0.983], ["Hf", 0.2377, 0.6117, 0.8875], ["Mg", 0.6137, 0.1998, 0.8822], ["O", 0.8767, 0.3473, 0.9839], ["O", 0.2769, 0.2626, 0.5125], ["Hf", 0.5031, 0.1795, 0.6478], ["O", 0.4038, 0.8852, 0.4763], ["O", 0.6056, 0.1537, 0.981], ["O", 0.6329, 0.6163, 0.4678], ["O", 0.5743, 0.8356, 0.9394]]}, "structure_after_r2scan": {"lattice_angstrom": [[11.106, 0.0, 0.0], [0.0, 11.106, 0.0], [0.0, 0.0, 30.6]], "sites_fractional": [["Si", 0.0213, 0.0213, 0.4622], ["Ge", 0.2324, 0.2372, 0.4557], ["Si", 0.9612, 0.4818, 0.4685], ["Ge", 0.2905, 0.7668, 0.4559], ["Si", 0.4876, 0.989, 0.4521], ["Ge", 0.7543, 0.2581, 0.452], ["Si", 0.5264, 0.5183, 0.4465], ["Ge", 0.7302, 0.7378, 0.4425], ["Si", 0.1097, 0.3823, 0.4135], ["Ge", 0.3751, 0.1259, 0.4096], ["Si", 0.1252, 0.875, 0.4166], ["Ge", 0.3833, 0.627, 0.4048], ["Si", 0.6261, 0.3744, 0.4047], ["Ge", 0.8804, 0.1152, 0.4117], ["Si", 0.6124, 0.879, 0.4042], ["Ge", 0.8903, 0.6197, 0.4108], ["Si", 0.0037, 0.2497, 0.3649], ["Ge", 0.2442, 0.9986, 0.3648], ["Si", 0.008, 0.7518, 0.3655], ["Ge", 0.242, 0.4952, 0.3647], ["Si", 0.5001, 0.248, 0.3628], ["Ge", 0.7487, 0.0009, 0.363], ["Si", 0.5018, 0.7503, 0.3595], ["Ge", 0.7539, 0.5034, 0.3624], ["Si", 0.1223, 0.125, 0.3176], ["Ge", 0.3778, 0.375, 0.3176], ["Si", 0.1223, 0.625, 0.3176], ["Ge", 0.3778, 0.875, 0.3176], ["Si", 0.6223, 0.125, 0.3176], ["Ge", 0.8778, 0.375, 0.3176], ["Si", 0.6223, 0.625, 0.3176], ["Ge", 0.8778, 0.875, 0.3176], ["Si", 0.0027, 0.0, 0.2722], ["Ge", 0.2472, 0.25, 0.2722], ["Si", 0.0027, 0.5, 0.2722], ["Ge", 0.2472, 0.75, 0.2722], ["Si", 0.5027, 0.0, 0.2722], ["Ge", 0.7472, 0.25, 0.2722], ["Si", 0.5027, 0.5, 0.2722], ["Ge", 0.7472, 0.75, 0.2722], ["Si", 0.1223, 0.375, 0.2268], ["Ge", 0.3778, 0.125, 0.2268], ["Si", 0.1223, 0.875, 0.2268], ["Ge", 0.3778, 0.625, 0.2268], ["Si", 0.6223, 0.375, 0.2268], ["Ge", 0.8778, 0.125, 0.2268], ["Si", 0.6223, 0.875, 0.2268], ["Ge", 0.8778, 0.625, 0.2268], ["Si", 0.0027, 0.25, 0.1815], ["Ge", 0.2472, 0.0, 0.1815], ["Si", 0.0027, 0.75, 0.1815], ["Ge", 0.2472, 0.5, 0.1815], ["Si", 0.5027, 0.25, 0.1815], ["Ge", 0.7472, 0.0, 0.1815], ["Si", 0.5027, 0.75, 0.1815], ["Ge", 0.7472, 0.5, 0.1815], ["Si", 0.1223, 0.125, 0.1361], ["Ge", 0.3778, 0.375, 0.1361], ["Si", 0.1223, 0.625, 0.1361], ["Ge", 0.3778, 0.875, 0.1361], ["Si", 0.6223, 0.125, 0.1361], ["Ge", 0.8778, 0.375, 0.1361], ["Si", 0.6223, 0.625, 0.1361], ["Ge", 0.8778, 0.875, 0.1361], ["Si", 0.002, 0.9992, 0.0899], ["Ge", 0.2457, 0.2506, 0.0904], ["Si", 0.0053, 0.4971, 0.0923], ["Ge", 0.2453, 0.749, 0.0886], ["Si", 0.5033, 0.0007, 0.0924], ["Ge", 0.7405, 0.2559, 0.0905], ["Si", 0.4971, 0.5087, 0.0877], ["Ge", 0.745, 0.7522, 0.0894], ["Si", 0.1275, 0.3821, 0.044], ["Ge", 0.3778, 0.1218, 0.0484], ["Si", 0.1113, 0.8689, 0.042], ["Ge", 0.3877, 0.6468, 0.0388], ["Si", 0.6096, 0.3757, 0.0422], ["Ge", 0.8801, 0.1329, 0.0479], ["Si", 0.624, 0.888, 0.0442], ["Ge", 0.8745, 0.6134, 0.0488], ["Si", 0.9879, 0.27, 0.0045], ["Ge", 0.2724, 0.9757, 0.0031], ["Si", 0.9996, 0.7191, 0.0013], ["Ge", 0.231, 0.5317, 0.998], ["Si", 0.495, 0.2353, 0.9995], ["Ge", 0.7242, 0.048, 0.0004], ["Si", 0.5173, 0.7862, 0.9904], ["Ge", 0.7734, 0.4674, 0.0004], ["Mg", 0.3691, 0.7453, 0.7798], ["Mg", 0.3914, 0.3829, 0.9129], ["O", 0.5351, 0.2228, 0.5792], ["Mg", 0.8136, 0.1729, 0.8205], ["O", 0.5605, 0.5658, 0.6852], ["O", 0.2133, 0.2821, 0.5981], ["O", 0.2519, 0.0272, 0.9477], ["O", 0.247, 0.4196, 0.6845], ["Mg", 0.6312, 0.0918, 0.5439], ["O", 0.49, 0.0688, 0.896], ["Mg", 0.723, 0.433, 0.8909], ["Hf", 0.1214, 0.3148, 0.826], ["Mg", 0.3758, 0.5594, 0.5324], ["O", 0.6041, 0.6632, 0.9838], ["O", 0.7822, 0.0157, 0.5692], ["O", 0.0285, 0.0713, 0.6209], ["O", 0.703, 0.4587, 0.8222], ["O", 0.4595, 0.3543, 0.6535], ["O", 0.787, 0.8148, 0.8879], ["O", 0.5151, 0.8631, 0.852], ["Hf", 0.3972, 0.5032, 0.7086], ["Mg", 0.1172, 0.3228, 0.542], ["Mg", 0.7463, 0.145, 0.7046], ["Mg", 0.3463, 0.193, 0.5668], ["O", 0.8845, 0.6148, 0.8142], ["O", 0.4012, 0.278, 0.9632], ["O", 0.9707, 0.983, 0.8923], ["O", 0.2775, 0.2719, 0.8697], ["Mg", 0.8644, 0.4442, 0.7939], ["Hf", 0.0905, 0.0082, 0.8393], ["O", 0.7708, 0.5212, 0.9448], ["Mg", 0.153, 0.7516, 0.7203], ["Hf", 0.9125, 0.6843, 0.627], ["O", 0.8718, 0.5578, 0.5072], ["O", 0.0686, 0.6164, 0.7537], ["O", 0.4614, 0.4571, 0.488], ["Mg", 0.5901, 0.4034, 0.6083], ["Mg", 0.3797, 0.1375, 0.8469], ["Mg", 0.8959, 0.6635, 0.7328], ["Mg", 0.8436, 0.9236, 0.8424], ["O", 0.072, 0.619, 0.6638], ["O", 0.8782, 0.3569, 0.4696], ["O", 0.7799, 0.0366, 0.9447], ["O", 0.7152, 0.6324, 0.7492], ["O", 0.0417, 0.2011, 0.9602], ["O", 0.9482, 0.2817, 0.5653], ["O", 0.6484, 0.6238, 0.8812], ["Mg", 0.8241, 0.3751, 0.533], ["Mg", 0.1254, 0.2014, 0.6474], ["Mg", 0.5986, 0.7312, 0.7113], ["Mg", 0.908, 0.3741, 0.6212], ["Mg", 0.4818, 0.6879, 0.8681], ["Mg", 0.9648, 0.8067, 0.9051], ["O", 0.4283, 0.067, 0.7888], ["O", 0.0589, 0.1803, 0.8728], ["O", 0.0196, 0.8414, 0.8274], ["O", 0.2514, 0.8819, 0.7535], ["Hf", 0.2797, 0.0492, 0.7451], ["O", 0.9037, 0.7555, 0.9625], ["O", 0.2467, 0.6883, 0.8251], ["Hf", 0.3809, 0.9263, 0.9091], ["Mg", 0.8544, 0.8754, 0.5369], ["O", 0.1171, 0.1282, 0.4717], ["O", 0.8888, 0.4651, 0.7302], ["O", 0.5523, 0.0601, 0.4899], ["O", 0.2996, 0.7031, 0.5085], ["O", 0.9411, 0.29, 0.8044], ["O", 0.7969, 0.2514, 0.8849], ["O", 0.3456, 0.7449, 0.9053], ["O", 0.5328, 0.6681, 0.5552], ["O", 0.0189, 0.3336, 0.6683], ["O", 0.9674, 0.9874, 0.5102], ["Hf", 0.7051, 0.6319, 0.5358], ["O", 0.1701, 0.124, 0.7924], ["Hf", 0.2989, 0.4346, 0.6178], ["O", 0.6502, 0.0742, 0.6546], ["O", 0.3908, 0.5167, 0.8673], ["O", 0.5198, 0.8349, 0.7554], ["O", 0.1446, 0.0949, 0.7026], ["O", 0.7735, 0.7504, 0.5817], ["Hf", 0.5817, 0.95, 0.798], ["O", 0.3468, 0.5998, 0.6448], ["O", 0.7478, 0.8484, 0.7942], ["O", 0.3682, 0.0866, 0.6212], ["Hf", 0.7079, 0.6664, 0.8134], ["O", 0.9039, 0.0746, 0.713], ["O", 0.7063, 0.0464, 0.8491], ["O", 0.2613, 0.9939, 0.8643], ["O", 0.9735, 0.8298, 0.7232], ["O", 0.073, 0.463, 0.504], ["O", 0.049, 0.7404, 0.582], ["Mg", 0.1983, 0.1811, 0.9205], ["O", 0.2628, 0.4919, 0.9422], ["Hf", 0.5186, 0.4424, 0.8275], ["O", 0.1274, 0.3463, 0.7598], ["O", 0.391, 0.8761, 0.9794], ["Mg", 0.4869, 0.6827, 0.6199], ["Hf", 0.6987, 0.9177, 0.6183], ["Mg", 0.9387, 0.1038, 0.5675], ["Hf", 0.5305, 0.2208, 0.758], ["Mg", 0.4385, 0.818, 0.5383], ["O", 0.8068, 0.629, 0.674], ["O", 0.073, 0.6796, 0.8886], ["O", 0.5537, 0.9385, 0.5758], ["O", 0.2022, 0.5451, 0.5785], ["O", 0.9317, 0.0468, 0.8032], ["O", 0.6762, 0.4587, 0.5541], ["O", 0.5313, 0.2493, 0.8225], ["O", 0.4568, 0.3995, 0.7619], ["Mg", 0.651, 0.9506, 0.8997], ["Mg", 0.8743, 0.9405, 0.7563], ["O", 0.3466, 0.7956, 0.5952], ["O", 0.4223, 0.1454, 0.7095], ["O", 0.561, 0.3681, 0.8908], ["O", 0.524, 0.6253, 0.8078], ["O", 0.6643, 0.3013, 0.7222], ["Mg", 0.4295, 0.9237, 0.6229], ["Hf", 0.067, 0.6643, 0.8191], ["O", 0.1172, 0.4832, 0.8441], ["O", 0.8681, 0.8764, 0.6436], ["O", 0.6988, 0.2497, 0.5076], ["O", 0.7394, 0.3869, 0.6433], ["O", 0.432, 0.4365, 0.5743], ["O", 0.667, 0.0909, 0.7614], ["Hf", 0.0146, 0.9624, 0.6723], ["Hf", 0.0782, 0.4588, 0.7106], ["Mg", 0.5491, 0.3478, 0.5274], ["O", 0.319, 0.6414, 0.7318], ["O", 0.1588, 0.8458, 0.6619], ["Hf", 0.721, 0.6978, 0.9345], ["O", 0.5681, 0.8171, 0.6525], ["Hf", 0.9118, 0.1433, 0.9162], ["O", 0.9148, 0.533, 0.5934], ["Hf", 0.1982, 0.7111, 0.619], ["Mg", 0.0386, 0.5825, 0.5495], ["Mg", 0.024, 0.1793, 0.7494], ["O", 0.7554, 0.7855, 0.4973], ["Hf", 0.7232, 0.4748, 0.6992], ["O", 0.1113, 0.638, 0.9832], ["Hf", 0.2371, 0.6081, 0.8888], ["Mg", 0.6126, 0.1974, 0.8815], ["O", 0.876, 0.3466, 0.9838], ["O", 0.2718, 0.2598, 0.5125], ["Hf", 0.4975, 0.1783, 0.6477], ["O", 0.3998, 0.8855, 0.4757], ["O", 0.6071, 0.151, 0.982], ["O", 0.6297, 0.6141, 0.4673], ["O", 0.5745, 0.8373, 0.9402]]}, "definitions": "The barrier for holes is the channel's valence edge less the insulator's, and that for electrons is the insulator's conduction edge less the channel's. By our own rule, the glass's valence edge passes over one filled level for every 20 anions, which in oxides usually puts it 0.2 to 0.7 eV under the highest, and with nitrogen can put it further. Its conduction edge passes over up to as many empty levels that are spread over fewer than ten atoms.", "run_times": ["r²SCAN and HSE06 on the channel's crystal in our DFT code (8 atoms): 40 s on 16 vCPUs (AMD EPYC).", "melt, quench and vibrations of the glass with PET-MAD, 6 runs (113 atoms): 3,678 to 3,972 s each on 4 vCPUs (AMD EPYC).", "r²SCAN relaxation of the glass in our DFT code, 6 runs (113 atoms): 161 to 482 s each on 16 vCPUs (AMD EPYC, Intel Xeon).", "levels of the glass in our DFT code, once with HSE06 and twice with dielectric-dependent PBE0, 6 runs (113 atoms): 420 to 601 s each on 16 vCPUs (AMD EPYC).", "melt and quench of the insulator on the channel with PET-MAD, 10 runs (236 atoms): 1,159 to 1,449 s each on 16 vCPUs (AMD EPYC).", "r²SCAN relaxation of the stack in our DFT code, 10 runs (236 atoms): 202 to 686 s each on 16 vCPUs (AMD EPYC, Intel Xeon)."]}